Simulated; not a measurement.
{"formula": "Ba3PaZr2O9", "space_group": "P-3m1", "property": "plasma frequency and Fermi velocity", "method": {"name": "r²SCAN", "program": "The DFT code and BoltzTraP2 26.3.1", "known_error": "In our tests on 28 metals, its plasma frequencies missed the measured ones by 13% in the median and were mostly too high, most of all in the magnets Fe and FeSn, at 1.7 and 2.6 times the measured."}, "notes": ["BoltzTraP2 interpolated the bands from 238 irreducible k-points. The sums over the Fermi surface are at 300 K, without spin–orbit coupling. The plasma frequency is Drude's, unscreened. All electrons are taken to have one mean free path λ, which isn't calculated. Correlations that make electrons heavier are left out.", "In reality an actinide's 5f bands are much changed by spin–orbit coupling and by correlation, which are left out, so these figures are only a rough guide wherever those bands reach the Fermi level.", "These are the figures of the magnetic order that is given, and can change much with that order.", "The remaining notes are on the crystal's structure and ground state.", "Few compounds of Pa have been made, so a missing competing phase is likelier than usual.", "A partly filled 5f shell has several states in r²SCAN, and a calculation can end in one that is up to 0.1 eV per atom above the lowest, with another gap and another ranking of the magnetic orders.", "r²SCAN can give a metal moments that are too large, or that the real one lacks, and can choose the wrong order."], "caution": "The crystal's structure or ground state is in some doubt; see the notes after the results.", "structure": {"cell": {"a": 6.068, "c": 7.464}, "sites": [["Ba", "1a", 0, 0, 0], ["Ba", "2d", "1/3", "2/3", 0.326], ["Pa", "1b", 0, 0, 0.5], ["Zr", "2d", "1/3", "2/3", 0.8408], ["O", "3e", 0.5, 0, 0], ["O", "6i", 0.1721, 0.8279, 0.6765]], "relaxed_in": "r²SCAN", "starting_structure": "a calculated one from the Alexandria database"}, "values": {"plasma_frequency_eV": 0.56, "rms_fermi_velocity_1e5_m_per_s": 1.13, "resistivity_times_mean_free_path_1e-16_ohm_m2": 258, "spin_polarisation_of_current_percent": 60}, "ground_state": {"method": "r²SCAN", "program": "dft", "energy_above_hull_meV_per_atom": 23, "magnetic_order": "ferromagnetic", "kind_of_order_is_decided_in_this_method": false}, "notes_on_the_results": {"notes": ["The resistivity times λ is 294 × 10⁻¹⁶ Ω m² in the ab plane and 209 along c, with a harmonic mean of 258.", "The mean plasma frequency is 0.50 eV for the majority spin and 0.25 eV for the minority spin, which add in squares. In these sums the two spins have 0.13 and 0.01 states per eV and atom, with root-mean-square velocities of 1.06 and 1.59 × 10⁵ m/s. With one relaxation time, the current's spin polarisation is 60%, in favour of the majority spin.", "The remaining notes are on the crystal's structure and ground state.", "The ground state's moments on protactinium are the spins alone, without the orbital moments that spin–orbit coupling brings. The real moments on protactinium, and their order, may be quite different, or they may vanish.", "The magnetic order is undecided, since the lowest states are too close to rank with confidence.", "The ground state's Fermi level lies about 0.1 eV above a gap of about 4.0 eV, with 1 electron between them for every 15 atoms. r²SCAN puts the filled 5f levels of protactinium too high and the empty ones too low, which can close a gap, and then makes its magnetic order unreliable. Such salts are usually insulators, so the real crystal may well have a gap."]}, "run_times": {"this_property": ["r²SCAN single point with band energies, 5 runs (15 atoms, 448 k-points, spin-polarised): from 19 s (bands at 55 k-points) to 83 s (bands at 320 k-points) on 16 vCPUs (Intel Xeon), summing to 4.2 min.", "BoltzTraP2, band interpolation and Boltzmann transport, 3 runs (15 atoms, 7 bands): from 3 s (55 irreducible k-points) to 4 s (238 irreducible k-points) on 4 vCPUs (AMD EPYC), summing to 10 s.", "Together these used 68 vCPU-minutes."]}}